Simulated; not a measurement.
{"material": "amorphous AlYO₃ on 4H-SiC", "family": "amorphous insulators on GaN and silicon carbide", "design": {"channel": "4H-SiC", "host": "Y", "guest": "Al", "share": 0.5, "nitrogen": 0}, "what": "one cell of amorphous AlYO₃", "formula": "Al22Y22O66", "method": "Quenched from the melt with the learned potential PET-MAD, which also gave the vibrations, and relaxed with its cell in r²SCAN (our DFT code). The gap with vibrations is from one snapshot, so its difference from the gap at rest is noisy. A gap is at Γ. It passes over one filled level for every 20 anions, and up to as many empty ones that are spread over fewer than ten atoms. The optical permittivity is from r²SCAN in VASP.", "check_against_measurements": {"summary": "Barriers for holes were compared with 18 photoemission values from three groups, mostly of simple oxides on GaN. A change of insulator within one group's values was 0.63 eV off, against 1.03 eV for predicting no change, but among the metal oxides alone it was hardly better than predicting no change. Barriers for electrons failed the same check (1.6 eV off, no better than no change), and oxynitrides, the interface's own dipole and the other properties are unchecked.", "properties": {"barrier for holes": {"bar": "missed, with an error in a change of 0.63 eV, where 0.5 was allowed and predicting no change gives 1.03", "least_change_taken_as_resolved": "0.65 eV"}}, "failed": {"barrier for electrons": "an error in a change of 1.63 eV, against a bar of 0.50 and 1.60 for predicting no change"}}, "known_limit": "Against 12 measured cases on GaN and SiC, ten of this method's conduction edges were within about 0.8 eV, as often high as low. MgO's was about 3 eV too low, and that of an oxide of Al and Ti 1.5 eV too high. So a change in the barrier for electrons between insulators was no better than predicting none.", "caveats": ["By our own rule, a cell is partly crystallised if its cations' strongest Bragg peak is over half a perfect crystal's. Glassy ones have 0.15 to 0.4 of it, and some lie between.", "The hybrid's gaps of these glasses can miss those of real films by about 2 eV either way. Silica's is 9.9 eV against a measured 8.9 (Afanas'ev and Stesmans, 2000), and MgO's barriers on GaN are 2.3 eV for holes and 0.1 for electrons, against a measured 1.2 and 2.8 (Supardan and colleagues, 2019)."], "quench_ps": 14.1, "partly_crystallised": false, "density_g_cm3": 4.076, "optical_permittivity_zz": 3.251, "gap_ev": {"r2scan": 4.328, "hse06": 5.336, "dielectric_dependent_pbe0": 6.613, "dielectric_dependent_pbe0_with_vibrations": 6.151}, "cations": {"Al": {"anions_around": 4.182, "median_bond_angstrom": 1.779}, "Y": {"anions_around": 6.364, "median_bond_angstrom": 2.316}}, "largest_force_left_ev_angstrom": 0.033, "structure_from_learned_potential": {"lattice_angstrom": [[11.403, 0.0, 0.0], [0.0, 11.403, 0.0], [0.0, 0.0, 11.403]], "sites_fractional": [["Y", 0.5594, 0.7559, 0.3777], ["O", 0.8677, 0.7845, 0.1092], ["O", 0.9418, 0.304, 0.4171], ["Y", 0.5475, 0.9527, 0.1191], ["Al", 0.3306, 0.0699, 0.5563], ["Y", 0.0343, 0.949, 0.4927], ["O", 0.7686, 0.7721, 0.8411], ["Al", 0.0798, 0.2231, 0.4216], ["Al", 0.4495, 0.3119, 0.0075], ["O", 0.2301, 0.9639, 0.4771], ["Al", 0.5416, 0.8802, 0.6008], ["O", 0.1904, 0.4184, 0.1796], ["Y", 0.2834, 0.7645, 0.4977], ["Al", 0.7313, 0.7403, 0.1661], ["Al", 0.3134, 0.9763, 0.3398], ["Al", 0.2889, 0.3089, 0.2295], ["O", 0.9501, 0.3255, 0.7385], ["Y", 0.4532, 0.6514, 0.0651], ["Al", 0.1261, 0.04, 0.7965], ["O", 0.1486, 0.3701, 0.4665], ["O", 0.8571, 0.1302, 0.9419], ["O", 0.2383, 0.9991, 0.2076], ["O", 0.7708, 0.5509, 0.0279], ["Y", 0.1296, 0.3188, 0.0197], ["O", 0.3032, 0.7813, 0.7149], ["O", 0.0438, 0.1836, 0.1185], ["Al", 0.8807, 0.2753, 0.8862], ["O", 0.5771, 0.1063, 0.2485], ["O", 0.4313, 0.9767, 0.6228], ["O", 0.0086, 0.9747, 0.1326], ["O", 0.4577, 0.1215, 0.8222], ["O", 0.5361, 0.4156, 0.4925], ["O", 0.5074, 0.6294, 0.2432], ["Y", 0.652, 0.4827, 0.9054], ["Y", 0.901, 0.6672, 0.9588], ["Y", 0.7518, 0.0064, 0.3616], ["O", 0.7343, 0.3206, 0.8596], ["O", 0.0838, 0.7041, 0.9043], ["O", 0.3436, 0.5167, 0.6819], ["O", 0.1065, 0.7757, 0.2181], ["Al", 0.1117, 0.0924, 0.2243], ["O", 0.7074, 0.3494, 0.2134], ["O", 0.0209, 0.9519, 0.7178], ["O", 0.7928, 0.1081, 0.1732], ["Y", 0.2096, 0.862, 0.0707], ["Y", 0.8313, 0.208, 0.5654], ["O", 0.0296, 0.0819, 0.3553], ["O", 0.3915, 0.0848, 0.4088], ["Y", 0.5934, 0.4775, 0.301], ["O", 0.0603, 0.1719, 0.5754], ["Al", 0.6497, 0.4885, 0.565], ["O", 0.084, 0.1786, 0.845], ["O", 0.5383, 0.6616, 0.8905], ["Al", 0.0115, 0.4381, 0.4465], ["O", 0.4756, 0.7444, 0.5498], ["O", 0.7643, 0.6171, 0.2539], ["Y", 0.4569, 0.662, 0.7203], ["O", 0.259, 0.6599, 0.0755], ["O", 0.6241, 0.7661, 0.0579], ["O", 0.8544, 0.5617, 0.7854], ["O", 0.3249, 0.2631, 0.083], ["O", 0.201, 0.4779, 0.9061], ["O", 0.4017, 0.3339, 0.8515], ["Al", 0.9705, 0.8444, 0.2092], ["O", 0.8254, 0.7508, 0.6093], ["O", 0.9423, 0.3585, 0.9984], ["O", 0.254, 0.0818, 0.7094], ["O", 0.2719, 0.5924, 0.4155], ["O", 0.5664, 0.8402, 0.7495], ["Al", 0.1495, 0.5946, 0.9896], ["Y", 0.1193, 0.7842, 0.7379], ["Al", 0.9169, 0.0981, 0.0818], ["Y", 0.649, 0.139, 0.8699], ["O", 0.4095, 0.3524, 0.3169], ["O", 0.6789, 0.5935, 0.4551], ["Al", 0.2918, 0.4299, 0.7953], ["Y", 0.8171, 0.9356, 0.6899], ["O", 0.225, 0.3173, 0.7159], ["Al", 0.8845, 0.4545, 0.679], ["O", 0.1935, 0.9356, 0.8863], ["Al", 0.7635, 0.6701, 0.7205], ["O", 0.3875, 0.8422, 0.3364], ["O", 0.9872, 0.5374, 0.3303], ["O", 0.6674, 0.8587, 0.2526], ["Al", 0.6252, 0.8055, 0.9014], ["Y", 0.8739, 0.4597, 0.1629], ["O", 0.6454, 0.9007, 0.494], ["Al", 0.087, 0.2515, 0.7051], ["O", 0.6991, 0.173, 0.4435], ["O", 0.638, 0.5762, 0.6964], ["Y", 0.1607, 0.5923, 0.2529], ["O", 0.8622, 0.015, 0.5273], ["O", 0.3903, 0.2206, 0.5864], ["O", 0.3984, 0.8654, 0.0232], ["O", 0.0273, 0.5644, 0.0795], ["Y", 0.3877, 0.9465, 0.818], ["O", 0.7451, 0.1039, 0.7115], ["O", 0.9572, 0.5226, 0.5624], ["O", 0.5018, 0.4582, 0.0312], ["Al", 0.6685, 0.2051, 0.1681], ["Y", 0.3267, 0.4267, 0.5028], ["Al", 0.3589, 0.2123, 0.7417], ["O", 0.5762, 0.2209, 0.0384], ["O", 0.7622, 0.3941, 0.6063], ["O", 0.0974, 0.7697, 0.5494], ["Y", 0.8667, 0.6663, 0.4336], ["O", 0.9086, 0.8468, 0.3518], ["O", 0.6171, 0.9599, 0.9414], ["O", 0.1935, 0.21, 0.3042], ["Y", 0.52, 0.2149, 0.4195]]}, "structure_after_r2scan": {"lattice_angstrom": [[11.225, -0.099, -0.183], [-0.099, 11.556, -0.022], [-0.183, -0.022, 11.326]], "sites_fractional": [["Y", 0.563, 0.7542, 0.3894], ["O", 0.8627, 0.7968, 0.1053], ["O", 0.9459, 0.3101, 0.4254], ["Y", 0.5519, 0.9539, 0.121], ["Al", 0.3326, 0.0592, 0.5521], ["Y", 0.0342, 0.9516, 0.489], ["O", 0.7539, 0.7715, 0.8323], ["Al", 0.0832, 0.227, 0.4259], ["Al", 0.4593, 0.3234, 0.0287], ["O", 0.2322, 0.9573, 0.4702], ["Al", 0.5307, 0.8747, 0.6143], ["O", 0.1849, 0.4187, 0.1771], ["Y", 0.2671, 0.7571, 0.4847], ["Al", 0.7311, 0.7482, 0.1708], ["Al", 0.3203, 0.9684, 0.3367], ["Al", 0.2853, 0.3126, 0.2281], ["O", 0.9578, 0.3265, 0.7494], ["Y", 0.4502, 0.6566, 0.0735], ["Al", 0.1217, 0.0092, 0.7866], ["O", 0.1592, 0.3681, 0.4699], ["O", 0.8423, 0.1469, 0.9522], ["O", 0.2421, 0.0045, 0.2075], ["O", 0.7682, 0.5499, 0.0167], ["Y", 0.1331, 0.3223, 0.0123], ["O", 0.2546, 0.7308, 0.6793], ["O", 0.0506, 0.1895, 0.1171], ["Al", 0.8723, 0.2849, 0.8885], ["O", 0.5804, 0.1109, 0.2465], ["O", 0.4345, 0.9821, 0.6383], ["O", 0.0103, 0.9832, 0.1311], ["O", 0.4446, 0.1402, 0.8323], ["O", 0.5463, 0.4139, 0.4857], ["O", 0.516, 0.6388, 0.2493], ["Y", 0.6294, 0.4792, 0.9042], ["Y", 0.8954, 0.6769, 0.9586], ["Y", 0.7553, 0.0151, 0.3594], ["O", 0.728, 0.3288, 0.8482], ["O", 0.0766, 0.7084, 0.8879], ["O", 0.3511, 0.4888, 0.6794], ["O", 0.1023, 0.781, 0.2201], ["Al", 0.1168, 0.0974, 0.2255], ["O", 0.7206, 0.3495, 0.2173], ["O", 0.0225, 0.9171, 0.7006], ["O", 0.7981, 0.1079, 0.1798], ["Y", 0.2093, 0.8647, 0.0712], ["Y", 0.8357, 0.2142, 0.57], ["O", 0.0315, 0.0881, 0.355], ["O", 0.4107, 0.0656, 0.4141], ["Y", 0.5905, 0.4758, 0.2824], ["O", 0.0618, 0.1763, 0.5786], ["Al", 0.6582, 0.494, 0.5601], ["O", 0.0629, 0.1396, 0.8353], ["O", 0.5219, 0.6515, 0.8949], ["Al", 0.0238, 0.4412, 0.4541], ["O", 0.4623, 0.7468, 0.5523], ["O", 0.7754, 0.6243, 0.248], ["Y", 0.4316, 0.6565, 0.7189], ["O", 0.2548, 0.6662, 0.0726], ["O", 0.6238, 0.7717, 0.057], ["O", 0.8737, 0.5742, 0.7794], ["O", 0.3254, 0.2685, 0.0831], ["O", 0.2064, 0.4855, 0.9034], ["O", 0.4403, 0.3778, 0.8803], ["Al", 0.9694, 0.8558, 0.2066], ["O", 0.8495, 0.7421, 0.614], ["O", 0.9455, 0.3645, 0.9991], ["O", 0.2455, 0.0671, 0.6996], ["O", 0.2749, 0.5871, 0.4054], ["O", 0.5325, 0.8282, 0.763], ["Al", 0.1459, 0.6038, 0.9755], ["Y", 0.0593, 0.7163, 0.6883], ["Al", 0.9191, 0.1054, 0.083], ["Y", 0.6465, 0.1468, 0.8669], ["O", 0.414, 0.3534, 0.3107], ["O", 0.6871, 0.6038, 0.4567], ["Al", 0.3084, 0.4237, 0.8092], ["Y", 0.8082, 0.9347, 0.6742], ["O", 0.2288, 0.2946, 0.7682], ["Al", 0.9027, 0.4584, 0.6847], ["O", 0.2074, 0.9419, 0.8959], ["Al", 0.7645, 0.6674, 0.716], ["O", 0.3865, 0.8348, 0.3287], ["O", 0.9916, 0.5364, 0.3355], ["O", 0.6649, 0.8608, 0.2611], ["Al", 0.6142, 0.8016, 0.9005], ["Y", 0.8748, 0.4667, 0.1578], ["O", 0.6558, 0.8923, 0.5312], ["Al", 0.0849, 0.2345, 0.7197], ["O", 0.6984, 0.1745, 0.4476], ["O", 0.6351, 0.5765, 0.6945], ["Y", 0.1569, 0.5962, 0.2423], ["O", 0.8648, 0.0251, 0.5246], ["O", 0.3756, 0.2149, 0.5809], ["O", 0.4002, 0.8656, 0.0332], ["O", 0.027, 0.5757, 0.0731], ["Y", 0.3938, 0.9583, 0.8374], ["O", 0.7489, 0.1045, 0.715], ["O", 0.9969, 0.5257, 0.5826], ["O", 0.5158, 0.4621, 0.083], ["Al", 0.6777, 0.2083, 0.1705], ["Y", 0.339, 0.4303, 0.4925], ["Al", 0.3412, 0.1935, 0.7308], ["O", 0.5844, 0.2289, 0.0407], ["O", 0.78, 0.408, 0.5998], ["O", 0.0692, 0.7586, 0.4979], ["Y", 0.8829, 0.6769, 0.4245], ["O", 0.9015, 0.8618, 0.3452], ["O", 0.6004, 0.9628, 0.9335], ["O", 0.2006, 0.2124, 0.3093], ["Y", 0.5197, 0.2151, 0.4154]]}, "run_times": ["r²SCAN and HSE06 on the channel's crystal in our DFT code (8 atoms): 8 s on 16 vCPUs (Intel Xeon).", "melt, quench and vibrations of the glass with PET-MAD, 6 runs (110 atoms): 1,494 to 2,301 s each on 4 vCPUs (AMD EPYC).", "r²SCAN relaxation of the glass in our DFT code, 6 runs (110 atoms): 90 to 662 s each on 16 vCPUs (AMD EPYC, Intel Xeon).", "levels of the glass in our DFT code, once with HSE06 and twice with dielectric-dependent PBE0, 6 runs (110 atoms): 173 to 328 s each on 16 vCPUs (AMD EPYC, Intel Xeon).", "melt and quench of the insulator on the channel with PET-MAD, 10 runs (280 atoms): 1,130 to 1,272 s each on 16 vCPUs (AMD EPYC).", "r²SCAN relaxation of the stack in our DFT code, 10 runs (376 atoms): 143 to 517 s each on 16 vCPUs (AMD EPYC, Intel Xeon)."]}